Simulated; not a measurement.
{"reaction": "[Ti(H₂O)₆]³⁺ + H₃SiO₄⁻ ⇌ [Ti(H₃SiO₄)(H₂O)₅]²⁺ + H₂O", "what": "Binding of H₃SiO₄⁻, to give Ti(III) with 1 × silicate, at a net charge of +2", "ligand": {"name": "silicate", "as_a_neutral_molecule": "H₄SiO₄", "SMILES_without_its_movable_protons,_and_with_its_donors_numbered": "[O-:1][Si]([O-:2])([O-:3])[O-:4]"}, "about": "An equilibrium in water at 25 °C and infinite dilution, of the sort that decides what wet etches, cleans and polishes dissolve and keep in solution. A complex here has one central atom, and is given in its lowest form found, with whatever number of bound waters that has. Ions and ligands are crossed to fill series, so many of these species would really precipitate, polymerise or react further, or form too slowly to be seen, and none of that is considered.", "series": ["Binding of H₃SiO₄⁻, to give M(III) with 1 × silicate, at a net charge of +2", "Binding of L, with a charge of −1, to give Ti(III) with 1 × L, at a net charge of +2", "Binding of H₃SiO₄⁻, to give Ti(III) with n × silicate, at a net charge of +3 − n"], "method": {"solvent": "There are two models of the water, both inside a continuum. The fuller one gives each solute 12 explicit outer waters, beyond any that are bound to its centre. The other has no outer waters. The continuum has no hydrogen bonds, and hydrates small or highly charged ions too weakly, so without outer waters a reaction that neutralises charge is often too favourable by many powers of ten.", "structures": "The learned potential OrbMol-v2, with a cheap continuum and corrections from DFT, searched the number of bound waters, the donors, the protons' places, the shape and the conformation. The lowest forms were then relaxed in B3LYP-D4 by PySCF, in C-PCM water with SMD's radii, with def2-SVP on H to F, def2-TZVP on heavier atoms (less the main groups' f functions), and diffuse functions on N, chalcogens and halogens. They were ranked by their free energy in ωB97M-V, the main method, less 8 kJ/mol for each bound water, which is our estimate of its gain from outer waters. The lowest was given outer waters, as were any close second and any likely form with one or two more bound waters, which may last only among outer ones. The lowest of those was then taken, by that method and the potential's vibrations, or by DFT's own where those were in doubt. It's used in every method. The model with no outer waters uses the form from which that cluster was begun, which needn't be its own lowest. Except under its clusters, a species is described below as it is with no outer waters.", "outer_waters": "The learned potential searched about 250 arrangements of the outer waters on that form, and B3LYP-D4 relaxed the whole of the likeliest cluster in which the solute keeps its protons and ligands. Its vibrations are from one-sided differences of DFT's forces, less the potential's estimate of their anharmonic error. A solute X has the chemical potential of X(H₂O)₁₂, less that of (H₂O)₁₂ at a twelfth of the liquid's concentration. One minimum so stands for the liquid's many arrangements. Bound waters may come off as it relaxes, which leaves more than 12 outer ones, and those further ones are subtracted at water's own chemical potential. The solute's conformation isn't searched again among the waters, so it may keep an inner hydrogen bond that they would really open. A free ligand, or an ion with only water's ligands, usually has the mean of two or three independent searches. Any CCSD(T) value with outer waters is ωB97M-V's, plus what CCSD(T) changes in the reaction without them, in which each proton is for this counted as H₃O⁺ less H₂O. There is none if a species has another form among the waters.", "free_energies": "All methods share the terms for nuclear motion: a rigid rotor with B3LYP-D4's unscaled harmonic vibrations, from differences of its forces, with Grimme's free-rotor entropy for modes under about 100 cm⁻¹. Small imaginary wavenumbers, which waters' nearly free turns often give, count as real. The terms include the spin's multiplicity and the symmetry number, which for a complex and its clusters is that of its donors on the nearest ideal polyhedron, halved if it's chiral and its ligand isn't. A linear complex has the whole molecule's, if that is larger. Other forms, conformers and orbital degeneracy aren't counted. Solutes are at 1 mol/L, and water is the pure liquid.", "stand_ins": "So it searched again, with a closed-shell element standing in for the centre, for the outer waters of [Ti(H₂O)₆]³⁺, and for the outer waters of [Ti(H₃SiO₄)(H₂O)₅]²⁺. DFT relaxed both results with the real element, and the second was taken if it was clearly lower or a new form.", "energies": "Final energies are single points by PySCF, in the def2-TZVPD basis with density fitting, in SMD's continuum of water at 25 °C, with SMD18's radii for Br and I and at least 2 Å for each metal. Elements past Kr have def2's scalar-relativistic core potentials, and there is no other relativity, no spin–orbit coupling and no counterpoise correction. The second continuum is C-PCM, with 1.2 times the van der Waals radii (1.32 Å for H, and at least 2.4 Å for metals) and no surface tensions. The values in a vacuum are on the same structures. There most ions with two or more negative charges don't bind their last electrons, which only the basis holds in. Open shells are unrestricted. Several fillings of the centre's open shell were tried where its levels lie close.", "water": "With outer waters, a water molecule's chemical potential is the step from (H₂O)₁₂ to (H₂O)₁₃, by the means of about 16 searches of each. Without them, it's that of one molecule in the continuum, at 55.34 mol/L.", "properties": "Charges, spins and Wiberg's bond orders are of ωB97M-V's orbitals in SMD, in intrinsic atomic orbitals that are built on the free atoms' Hartree–Fock orbitals. The frontier levels are that calculation's too, where the lowest empty one is often a diffuse state, and the dipole is about the centre of mass.", "tests": "Of 464 species that were searched again with twice the starts, 13 came out over 14 kJ/mol lower with outer waters, which is 2.5 powers of ten in a constant, and 13 as much higher. The largest fall was 25 kJ/mol. Of 925 searches of outer waters on ions that had several, 1 ended over 25 kJ/mol above their middle one, or the lower of two. Such a stray is left out, but wouldn't be noticed in a complex with a ligand, which nearly always has only one. In 189 reactions with no outer waters, ωB97M-V/def2-QZVPPD was 2.9 kJ/mol from the main method on average (4.2% of their free energies' mean size). In 189 reactions with no outer waters, ωB97M-V by Psi4 was 0.9 kJ/mol from the main method on average (1.3% of their free energies' mean size).", "runs": "The runs below include those on rival forms, whose warnings needn't apply to the forms that are used."}, "results": [{"model": "with 12 outer waters", "equation": "[Ti(H₂O)₆]³⁺ + H₃SiO₄⁻ ⇌ [Ti(H₃SiO₄)(H₂O)₅]²⁺ + H₂O", "known_error": "Against 553 binding constants that were measured, or follow from measured constants, ωB97M-V's values with 12 outer waters were 2.5 powers of ten off on average (50% of their mean size), with a mean error of +1.8. The other methods' average misses were: PBE0-D3(BJ) 3.3, r²SCAN-D4 2.9, CCSD(T) 2.5 (on 131). Between like-charged cases that differ only in the ion or the ligand, the 2741 changes were off by 67% of their measured mean size, and 92% of the 1754 of a power of ten or more had the right sign. Within one oxidation state, the 2708 changes were off by 67% of their measured mean size, and 92% of the 1736 of a power of ten or more had the right sign. The check of ωB97M-V, whose marks were 2 powers of ten, 50% and 85%, was missed. For the 270 with a ligand that we class, like this one, as binding by one donor, the mean error was +0.3, with a standard deviation of 1.9. For the 51 with this case's charges, the mean error was +0.3, with a standard deviation of 2.1. For the 5 with this ligand, the mean error was −0.6, with a standard deviation of 1.7. Too few have this ion to give an error for those.", "scatter": "Independent searches of one solute's outer waters scatter by about 6 kJ/mol, which here is a standard deviation of about 1.4 in the value.", "log₁₀ K of binding": {"ωB97M-V": 10.0, "PBE0-D3(BJ)": 8.5, "r²SCAN-D4": 7.9}, "agreement": "The 3 methods agree in sign, and span 2.1, or 21% of ωB97M-V's value. They share the structures and the model of the water, whose errors aren't in that spread."}, {"model": "with no outer waters", "equation": "[Ti(H₂O)₆]³⁺ + H₃SiO₄⁻ ⇌ [Ti(H₃SiO₄)(H₂O)₅]²⁺ + H₂O", "known_error": "Against 553 binding constants that were measured, or follow from measured constants, ωB97M-V's values with no outer waters were 9.3 powers of ten off on average (185% of their mean size), with a mean error of +9.3. The other methods' average misses were: PBE0-D3(BJ) 10.0, r²SCAN-D4 10.1, LC-ωPBE-D3(BJ) 10.4, CCSD(T) 9.1 (on 188). Between like-charged cases that differ only in the ion or the ligand, the 2741 changes were off by 121% of their measured mean size, and 93% of the 1754 of a power of ten or more had the right sign. Within one oxidation state, the 2708 changes were off by 120% of their measured mean size, and 93% of the 1736 of a power of ten or more had the right sign. The check of ωB97M-V, whose marks were 2 powers of ten, 50% and 85%, was missed. For the 270 with a ligand that we class, like this one, as binding by one donor, the mean error was +6.9, with a standard deviation of 5.1. For the 51 with this case's charges, the mean error was +10.5, with a standard deviation of 5.4. For the 5 with this ligand, the mean error was +8.7, with a standard deviation of 4.0. Too few have this ion to give an error for those.", "log₁₀ K of binding": {"ωB97M-V": 22.5, "PBE0-D3(BJ)": 23.6, "r²SCAN-D4": 23.9, "LC-ωPBE-D3(BJ)": 23.0}, "agreement": "The 4 methods agree in sign, and span 1.4, or 6% of ωB97M-V's value. They share the structures and the model of the water, whose errors aren't in that spread.", "in_another_continuum": {"ωB97M-V in C-PCM": 32.8}}], "free_energy's_parts_kJ_per_mol": {"ωB97M-V energy in a vacuum": -1402.7, "ωB97M-V SMD solvation": 1250.9, "B3LYP-D4 nuclear motion, with spin and symmetry": 23.4, "total with no outer waters": -128.3, "ωB97M-V change to the model with outer waters": 71.4, "total with 12 outer waters": -56.9}, "species": [{"species": "[Ti(H₂O)₆]³⁺", "spin": "doublet", "spins_tried": ["doublet"], "ωB97M-V_⟨S²⟩": 0.751, "coordination_number": 6, "shape": "octahedral", "bonds_to_the_centre": [{"donor": "H₂O", "B3LYP-D4_lengths_Å": [2.049, 2.05, 2.05, 2.051, 2.058, 2.061], "ωB97M-V_bond_orders": [0.42, 0.42, 0.42, 0.42, 0.42, 0.42]}], "ωB97M-V_charges_e": {"Ti": 1.53, "H₂O, on average": 0.25}, "ωB97M-V_spin_on_the_centre": 0.99, "most_positive_proton": {"on": "O", "ωB97M-V_charge_e": 0.458, "B3LYP-D4_bond_length_Å": 0.973}, "ωB97M-V_levels_eV": {"highest filled": -10.042, "lowest empty": -0.329}, "ωB97M-V_dipole_D": 1.3, "ωB97M-V_SMD_solvation_energy_kJ_per_mol": -1933.4, "B3LYP-D4_zero_point_energy_kJ_per_mol": 383.9, "symmetry_number": 24, "searched": {"relaxations by the learned potential": 396, "constitutions ranked by DFT": 10, "forms that DFT began to relax": 12}, "other_forms": [{"form": "[Ti(H₂O)₇]³⁺", "spin": "doublet", "shape": "capped trigonal prismatic", "donors": {"H₂O": 7}, "free_energy_above_it_with_no_outer_waters_kJ_per_mol": {"ωB97M-V": 19.2, "PBE0-D3(BJ)": 24.2, "r²SCAN-D4": 16.5, "LC-ωPBE-D3(BJ)": 26.6}}], "forms_compared_with_outer_waters": {"about": "Each is from its own search, and as DFT left it. Their free energies are by ωB97M-V and the learned potential's vibrations, and are unsure by about 10 kJ/mol. ", "forms": [{"form": "[Ti(H₂O)₆]³⁺", "spin": "doublet", "shape": "octahedral", "donors": {"H₂O": 6}, "free_energy_kJ_per_mol": 0}, {"form": "[Ti(H₂O)₇]³⁺", "spin": "doublet", "shape": "capped trigonal prismatic", "donors": {"H₂O": 7}, "free_energy_kJ_per_mol": 13}]}, "its_clusters_with_outer_waters": [{"hydrogen_bonds_given_to_the_outer_waters": 11, "hydrogen_bonds_taken_from_them": 0, "ωB97M-V_charge_on_them_e": 0.97, "B3LYP-D4_bonds_to_the_centre_Å": {"H₂O": [2.027, 2.053, 2.065, 2.067, 2.072, 2.082]}, "ωB97M-V_chemical_potential_less_that_with_no_outer_waters_kJ_per_mol": -77.7}, {"hydrogen_bonds_given_to_the_outer_waters": 12, "hydrogen_bonds_taken_from_them": 2, "ωB97M-V_charge_on_them_e": 0.96, "B3LYP-D4_bonds_to_the_centre_Å": {"H₂O": [2.046, 2.059, 2.069, 2.07, 2.08, 2.103]}, "ωB97M-V_chemical_potential_less_that_with_no_outer_waters_kJ_per_mol": -73.4}]}, {"species": "H₃SiO₄⁻", "spin": "singlet", "the_ligands'_movable_protons_are_on": {"O": 3}, "most_positive_proton": {"on": "O", "ωB97M-V_charge_e": 0.409, "B3LYP-D4_bond_length_Å": 0.968}, "ωB97M-V_most_negative_donor's_charge_e": -1.24, "ωB97M-V_levels_eV": {"highest filled": -9.673, "lowest empty": 0.75}, "ωB97M-V_dipole_D": 2.56, "ωB97M-V_SMD_solvation_energy_kJ_per_mol": -328.1, "B3LYP-D4_zero_point_energy_kJ_per_mol": 118.1, "symmetry_number": 3, "searched": {"relaxations by the learned potential": 176, "constitutions ranked by DFT": 1, "forms that DFT began to relax": 5}, "its_clusters_with_outer_waters": [{"hydrogen_bonds_given_to_the_outer_waters": 3, "hydrogen_bonds_taken_from_them": 6, "ωB97M-V_charge_on_them_e": -0.26, "ωB97M-V_chemical_potential_less_that_with_no_outer_waters_kJ_per_mol": -28.3}, {"hydrogen_bonds_given_to_the_outer_waters": 3, "hydrogen_bonds_taken_from_them": 6, "ωB97M-V_charge_on_them_e": -0.26, "ωB97M-V_chemical_potential_less_that_with_no_outer_waters_kJ_per_mol": -24.0}, {"hydrogen_bonds_given_to_the_outer_waters": 3, "hydrogen_bonds_taken_from_them": 6, "ωB97M-V_charge_on_them_e": -0.25, "ωB97M-V_chemical_potential_less_that_with_no_outer_waters_kJ_per_mol": -29.5}]}, {"species": "[Ti(H₃SiO₄)(H₂O)₅]²⁺", "spin": "doublet", "spins_tried": ["doublet"], "ωB97M-V_⟨S²⟩": 0.752, "coordination_number": 6, "shape": "octahedral", "opposite_each_other": ["H₂O and H₂O", "H₂O and H₂O", "H₂O and O of H₃SiO₄"], "bonds_to_the_centre": [{"donor": "O of H₃SiO₄", "B3LYP-D4_lengths_Å": [1.848], "ωB97M-V_bond_orders": [0.89]}, {"donor": "H₂O", "B3LYP-D4_lengths_Å": [2.091, 2.095, 2.098, 2.149, 2.161], "ωB97M-V_bond_orders": [0.37, 0.36, 0.36, 0.32, 0.3]}], "ωB97M-V_charges_e": {"Ti": 1.44, "H₃SiO₄": -0.39, "H₂O, on average": 0.19}, "ωB97M-V_spin_on_the_centre": 1.0, "the_ligands'_movable_protons_are_on": {"O": 3}, "most_positive_proton": {"on": "O", "ωB97M-V_charge_e": 0.446, "B3LYP-D4_bond_length_Å": 0.972}, "ωB97M-V_levels_eV": {"highest filled": -9.116, "lowest empty": 0.267}, "ωB97M-V_dipole_D": 22.29, "ωB97M-V_SMD_solvation_energy_kJ_per_mol": -979.8, "B3LYP-D4_zero_point_energy_kJ_per_mol": 448.4, "symmetry_number": 4, "searched": {"relaxations by the learned potential": 220, "constitutions ranked by DFT": 13, "forms that DFT began to relax": 9}, "B3LYP-D4_harmonic_wavenumbers_cm⁻¹": "20 35 89 99 105 123 134 141 144 151 157 173 183 186 190 203 220 226 232 247 263 275 291 295 324 330 336 348 356 370 388 397 417 419 531 549 583 583 591 602 773 775 826 840 868 912 950 990 1574 1575 1578 1580 1601 3392 3735 3736 3737 3742 3785 3808 3812 3813 3813 3815 3816 3818", "B3LYP-D4_atoms_Å": "Ti 0.000 0.000 0.000; O 1.127 0.875 1.174; Si 1.347 2.029 2.285; O -0.102 2.823 2.290; O 2.601 3.023 1.960; O 1.744 1.453 3.761; O -0.607 -1.508 1.327; O 0.325 1.249 -1.651; O -1.591 1.303 0.625; O -1.541 -0.850 -1.254; O 1.382 -1.339 -0.819; H -0.267 3.562 2.895; H 2.610 3.507 1.121; H 1.145 0.826 4.193; H -1.489 -1.515 1.733; H -0.328 -2.434 1.231; H -0.343 1.889 -1.948; H 0.824 0.967 -2.435; H -2.382 0.891 1.008; H -1.276 1.975 1.279; H -2.272 -1.350 -0.855; H -1.926 -0.320 -1.972; H 1.335 -2.299 -0.675; H 1.792 -1.198 -1.688", "its_clusters_with_outer_waters": [{"hydrogen_bonds_given_to_the_outer_waters": 12, "hydrogen_bonds_taken_from_them": 3, "ωB97M-V_charge_on_them_e": 0.79, "B3LYP-D4_bonds_to_the_centre_Å": {"O of H₃SiO₄": [1.854], "H₂O": [2.096, 2.114, 2.125, 2.13, 2.187]}, "ωB97M-V_chemical_potential_less_that_with_no_outer_waters_kJ_per_mol": -40.4}], "the_first_cluster's_B3LYP-D4_atoms_Å": "Ti 0.000 0.000 0.000; O 0.867 0.606 1.522; Si 0.879 1.667 2.749; O -0.498 2.550 2.525; O 2.210 2.615 2.729; O 0.886 0.914 4.200; O -1.151 -1.438 1.061; O 1.051 1.314 -1.307; O -1.591 1.460 0.346; O -1.180 -0.434 -1.700; O 1.290 -1.542 -0.595; H -0.692 3.338 3.097; H 2.464 2.909 1.816; H 0.321 0.100 4.216; H -2.120 -1.226 1.046; H -1.013 -2.357 0.710; H 0.438 1.967 -1.738; H 1.561 0.824 -2.006; H -2.443 0.993 0.519; H -1.373 1.982 1.163; H -2.086 -0.841 -1.688; H -0.797 -0.614 -2.593; H 0.849 -2.424 -0.626; H 1.752 -1.372 -1.456; O 2.225 -0.500 -2.880; H 3.090 -0.511 -3.356; H 1.518 -0.702 -3.532; O -0.912 3.033 -1.898; H -1.452 2.869 -2.686; H -1.383 2.582 -1.165; O -3.600 -0.388 0.723; H -3.815 -0.839 -0.129; H -4.387 -0.450 1.284; O -2.599 -4.161 -1.759; H -3.179 -4.829 -1.309; H -2.435 -4.511 -2.648; O -3.580 -1.633 -1.684; H -3.315 -2.587 -1.751; H -4.162 -1.456 -2.438; O -4.202 -5.879 -0.396; H -4.904 -6.289 -0.926; H -3.724 -6.627 -0.004; O 2.733 3.135 0.107; H 2.171 2.499 -0.389; H 2.452 4.009 -0.203; O -0.951 4.680 4.099; H -1.738 4.594 4.661; H -1.096 5.499 3.599; O 4.680 -0.495 -4.098; H 4.952 -1.363 -4.436; H 4.737 0.093 -4.867; O -0.403 -3.665 -0.229; H -1.153 -3.914 -0.829; H -0.143 -4.479 0.229; O -0.627 -1.332 3.875; H -0.802 -1.384 2.910; H -1.505 -1.324 4.288; O -0.162 -0.958 -4.178; H -0.463 -0.353 -4.875; H -0.370 -1.848 -4.507"}], "run_times": ["a search by a learned potential (OrbMol-v2, with a cheap continuum), with single points by B3LYP-D4 in C-PCM water in PySCF, 4 runs (3 to 22 atoms): 18 to 247 s each on 8 vCPUs (AMD EPYC).", "relaxation of the likeliest forms by B3LYP-D4 in C-PCM water, in PySCF, 2 runs (22 atoms): 957 to 1,148 s each on 8 vCPUs (AMD EPYC, Intel Xeon).", "a search by a learned potential (OrbMol-v2, with a cheap continuum), with single points and forces by B3LYP-D4 in C-PCM water in PySCF (22 atoms): 231 s on 8 vCPUs (AMD EPYC).", "relaxation of the likeliest forms by B3LYP-D4 in C-PCM water, in PySCF, 2 runs (3 to 8 atoms): 17 to 177 s each on 4 vCPUs (AMD EPYC).", "vibrations by B3LYP-D4 in C-PCM water, in PySCF, 2 runs (3 to 8 atoms): 5 to 91 s each on 4 vCPUs (AMD EPYC).", "def2-TZVPD single points in PySCF, in four functionals in SMD water, and in ωB97M-V also in C-PCM and a vacuum, 11 runs (3 to 24 atoms): 11 to 1,387 s each on 4 vCPUs (AMD EPYC, Intel Xeon).", "vibrations by B3LYP-D4 in C-PCM water, in PySCF, 3 runs (19 to 24 atoms): 413 to 1,021 s each on 16 vCPUs (AMD EPYC).", "a search of outer waters by a learned potential (OrbMol-v2, with a cheap continuum), 8 runs (44 to 60 atoms): 609 to 1,541 s each on 32 vCPUs (AMD EPYC).", "relaxation with outer waters by B3LYP-D4 in C-PCM water, in PySCF, 11 runs (44 to 58 atoms): 348 to 2,531 s each on 16 vCPUs (AMD EPYC, Intel Xeon).", "a search of outer waters by a learned potential (OrbMol-v2, with a cheap continuum), with a closed-shell stand-in for the centre, 5 runs (55 to 60 atoms): 841 to 1,801 s each on 32 vCPUs (AMD EPYC, Intel Xeon).", "def2-TZVPD single points in PySCF, in three functionals in SMD water, 5 runs (44 to 55 atoms): 546 to 2,302 s each on 16 vCPUs (AMD EPYC, Intel Xeon).", "def2-TZVPD single points in PySCF, in three functionals in SMD water, 3 runs (58 to 60 atoms): 938 to 1,366 s each on 32 vCPUs (AMD EPYC, Intel Xeon).", "vibrations with outer waters by B3LYP-D4 in C-PCM water, in PySCF, 14 runs (44 to 60 atoms): 1,371 to 3,171 s each on 32 vCPUs (AMD EPYC, Intel Xeon).", "a search by a learned potential (OrbMol-v2, with a cheap continuum), with single points and forces by B3LYP-D4 in C-PCM water in PySCF (27 atoms): 670 s on 16 vCPUs (AMD EPYC).", "relaxation of the likeliest forms by B3LYP-D4 in C-PCM water, in PySCF (27 atoms): 1,803 s on 16 vCPUs (AMD EPYC).", "relaxation with outer waters by B3LYP-D4 in C-PCM water, in PySCF, 2 runs (60 atoms): 1,229 to 1,911 s each on 32 vCPUs (AMD EPYC)."]}